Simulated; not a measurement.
{"formula": "KPt2S3", "space_group": "R-3m", "property": "self-trapping of a carrier as a small polaron", "of": {"carrier": "electron"}, "method": {"name": "r²SCAN supercell at one k-point, searched from several distortions in PBEsol, with the carrier's self-interaction avoided by taking its energy from an orbital of the distorted, neutral cell and its forces from a run with a twentieth of it, and corrected for the cell's size", "program": "VASP 6.6.1, with our DFT code for the permittivities, and pydefect 0.10.1 for the correction", "known_error": "In 34 cases in oxides and halides, of which only three were free holes, it agreed with measurement on whether a carrier traps itself."}, "notes": ["A starting distortion around a single atom was calculated for Pt, and for no other element.", "The values leave out spin–orbit coupling.", "The remaining notes are on the crystal's structure and ground state.", "The gap in r²SCAN is typically 20 to 30% too narrow, by our tests."], "structure": {"cell": {"a": 7.087, "c": 19.208}, "sites": [["K", "6c", 0, 0, 0.194], ["Pt", "3a", 0, 0, 0], ["Pt", "9e", 0.5, 0, 0], ["S", "18h", 0.1704, 0.8296, 0.0613]], "relaxed_in": "r²SCAN", "starting_structure": "a measured one from the Crystallography Open Database"}, "values": {"trapping_energy_eV": 0.0}, "ground_state": {"method": "r²SCAN", "program": "our DFT code", "energy_above_hull_meV_per_atom": 0, "magnetic_order": "none"}, "notes_on_the_results": {"notes": ["The supercell has 48 atoms, and its images lie 10.4 Å apart. In that cell, at one mean-value k-point, away from Γ, VASP relaxed one starting distortion with PBEsol, and then with r²SCAN the lowest that stayed localised. In r²SCAN, at that k-point, the undistorted cell's lowest empty orbital is 56% on Pt and 44% on S, counting only what lies within spheres about the atoms, which would miss much of it if it is s-like. The electron's level is the energy of the lowest empty orbital of the distorted, neutral cell.", "A localised electron is only metastable, and costs 0.13 eV more than a free one at the conduction-band bottom. So the trapping energy is given as 0. Its level lies 0.17 eV below that edge, and the distortion costs 0.30 eV.", "32% of its orbital is on one Pt, with 16% on another Pt and 19% in all on two S, up to 7.1 Å away. The first Pt's 6 bonds to S, of 2.40 Å, change by between −0.03 and +0.13 Å.", "These energies already include pydefect's correction for the cell's small size, mostly for the ions' polarisation beyond it. It lowers the electron's energy by 0.07 eV and deepens its level by 0.14 eV, but those parts depend on the supercell, and only the totals belong to the crystal. The correction uses a high-frequency permittivity of 3.7 to 9.5 by axis, and a static permittivity of 5.4 to 13.2 by axis."]}, "run_times": {"this_property": ["Our DFT code, r²SCAN single point (12 atoms, 50 k-points): 4 s on 4 vCPUs (Intel Xeon 6975P-C).", "Our DFT code, r²SCAN DFPT Γ-point phonons, permittivity and Born charges with their ground state (12 atoms, 108 k-points, further k-points of its own for the field's response): 56 s on 16 vCPUs (AMD EPYC).", "pydefect, finite-size charge corrections, 2 runs: 2 to 4 s each on 4 vCPUs (AMD EPYC)."]}}